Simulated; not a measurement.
{"what": "Modifying a surface, as before an etch: added HF, on bare bixbyite Y₂O₃(111)", "coverage": "9 HF molecules in the cell, which is 4.6 per nm², or 9 for each (1×1) cell of the unreconstructed face", "series": "The coverage changes, through 1, 3, 6, 9, 12 and 18 in the cell.", "method": "Plane-wave PAW DFT in our DFT code, with a smooth cutoff centred on 570 eV, a Γ-centred 2×2 mesh, a dipole correction, and Gaussian smearing of 0.02 eV, extrapolated to zero. Slabs and gases were relaxed in r²SCAN+rVV10. RPBE, rev-vdW-DF2 and HSE06 are single points on the r²SCAN+rVV10 structures and lattice, and of those only rev-vdW-DF2 has dispersion. The cell keeps the untreated lattice, so a modified layer can be strained. Energies have no zero-point, thermal or spin–orbit terms, and none is a barrier. Each slab's energy had a search for lower electronic states, spin-polarised ones included (a lighter one in HSE06). Each gas is the lowest of a few shapes, in each functional's own lowest spin, which needn't be the measured ground state.", "starting_surface": "Y₄₈O₇₂, over 194.0 Å². The slab was cut from the bulk crystal, with 3 trilayers, of which the lowest is held. Its back is bare and relaxed.", "search": "Basin hopping with short anneals, on the learned potentials PET-MAD-XS and PET-MAD-S (1.6), which have no spin, tried 13,801 structures, with the added atoms on the surface, in its bonds and beneath it. From the lowest, 200 more were tried on another learned potential. The lowest structures with other added elements were also tried here, first on a learned potential. The surface's own atoms could move, but none was added or lost. A structure didn't count if a molecule had come off (but for a hydride that hydrogen bonds hold), if two like added atoms had bonded, if one lay among the held atoms, or if it stood over 6 Å above the starting top. DFT calculated 20 of them and relaxed 15, with PET-MAD-S choosing the optimiser's steps. The lowest in this cell needn't be the real surface's form, nor one that it can reach.", "known_errors": "This surface's values haven't been checked against measurements. On elemental metals, r²SCAN+rVV10 overbound 14 measured adatoms by a mean 12% of their bonds (0.41 eV), and RPBE erred by 5%. Against nine measured enthalpies of reactions among main-group gases, the bare electronic energies were off by a mean 2% (0.16 eV) in r²SCAN+rVV10, 8% in RPBE, 5% in rev-vdW-DF2 and 2% in HSE06. Against four of tungsten's fluorides, which also lack spin–orbit coupling, r²SCAN+rVV10 overbound by a mean 7% (0.9 eV). Removal energies haven't been checked against measurements, and aren't etch rates. They can jump by several eV between coverages, with how well the hole heals. Of about 1,600 whose remaining atoms another calculation also reached, a fifth were over 10% lower with the rest in its lowest known form. RPBE's removal energies can be far below the others'. In one test each on Si, TiN and HfO₂, relaxing the slabs in RPBE at its own volume raised them by 1, 5 and 19% (up to 0.65 eV), which closed under a fifth of that difference. A second search, twice as hard and from another seed, ended over 0.05 eV a cell above or below the first in 3 of 78 plain overlayers, and in 33 of 76 rebuilt layers. Those 33 differed by a median 3% of the mean reaction energy (0.04 eV), and four by over 10%. On the same structures and one k-point, VASP differed from our DFT code by a mean 0.7% in both 173 reaction energies (0.01 eV) and 100 removal energies (0.03 eV). Lower structures can still have been missed. A rebuilt layer's shift of levels depends on the structure that its search ended in, which all the methods share. In 76 such layers a second search moved it by a mean 22% (0.24 eV) in r²SCAN+rVV10, and by up to 2 eV, with a change of sign. It moved 78 plain overlayers' shifts by a mean 4%, and seven of those by 0.05 to 0.5 eV.", "lowest_structure_in_r²SCAN+rVV10": "Back bonds broken in the cell: 1. Added atoms that lie beneath a neighbour, other than H on N, O or a halogen: 1. Still whole: 0 of the 9 HF. New bonds among the surface's own atoms: 2 Y–O.", "reaction_energies_eV (negative is downhill)": [{"reaction": "HF(g) → HF(surface, split or whole)", "mean_from_the_starting_surface": {"r²SCAN+rVV10": -2.58, "RPBE": -1.86, "rev-vdW-DF2": -2.31, "HSE06": -2.26}, "methods_on_its_sign": "they agree", "mean_from_6_to_9_in_the_cell": {"r²SCAN+rVV10": -2.39, "RPBE": -1.59, "rev-vdW-DF2": -2.1, "HSE06": -2.03}}], "taking_off_an_atom": {"about": "The energy to take one atom of the surface into the gas, alone or with ligands from within 5 Å. PET-MAD-S ranked up to 12 unlike atoms that have enough within that reach, mostly with only their own and the nearest others, and DFT relaxed what the easiest of those left behind. That had no further search, so each value is an upper bound on its reaction's energy in this cell. A lone atom was taken from a modified site. Bonds and moves are net changes, since a like atom can drop into the hole. Only these products were tried.", "from_this_surface": [{"leaves_as": "YF₃(g)", "its_unpaired_electrons_in_r²SCAN+rVV10": 0, "energy_eV": {"r²SCAN+rVV10": 7.4, "RPBE": 4.5, "rev-vdW-DF2": 6.52, "HSE06": 5.99}, "methods_on_the_sign": "they agree", "bonds_cut": {"Y–O": 5, "Y–F": 9}, "its_ligands": "It had 1 of its 3 ligands, and took 2 from other atoms.", "atoms_tried": 12, "largest_move_of_the_rest_Å": 1.82}, {"leaves_as": "H₂O(g)", "its_unpaired_electrons_in_r²SCAN+rVV10": 0, "energy_eV": {"r²SCAN+rVV10": 1.87, "RPBE": 1.14, "rev-vdW-DF2": 1.65, "HSE06": 1.53}, "methods_on_the_sign": "they agree", "bonds_cut": {"Y–O": 4, "O–H": 2}, "its_ligands": "It had none of its 2 ligands, and took 2 from other atoms.", "atoms_tried": 12, "largest_move_of_the_rest_Å": 0.65}]}, "the_modified_layer": {"about": "All in r²SCAN+rVV10, as means over each group. For the surface's own atoms, two numbers are the values before and after the modification. Bonds are judged by distance. A back bond joins two of the starting surface's atoms, other than H and terminal groups, and counts as broken once it's 25% longer or another atom has gone into it. ICOHP (more negative for a stronger covalent bond, and not a bond energy) and the bond order ICOBI come from our DFT code's own, still provisional projection, and compare only between bonds of the same elements. Bader's charges are left out where their basins are in doubt. Löwdin's depend on the projection, and show only trends. An H on an anion can lie near enough to Y to count as bonded to it, here and in the removals, which is only a contact.", "added_atoms": [{"atoms": "8 F, bonded to 3 Y", "height_over_those_Å": 0.57, "Bader_charge_e": -0.85, "Löwdin_charge_e": -0.52, "F–Y": {"length_Å": 2.404, "range_Å": [2.25, 2.61], "ICOHP_eV": -2.36, "ICOBI": 0.24}}, {"atoms": "1 F, bonded to 4 Y, with at least one of those over 0.6 Å above it", "height_over_those_Å": 0.11, "Bader_charge_e": -0.84, "Löwdin_charge_e": -0.45, "F–Y": {"length_Å": 2.368, "range_Å": [2.25, 2.42], "ICOHP_eV": -2.22, "ICOBI": 0.22}}, {"atoms": "9 H, bonded to 1 O", "height_over_those_Å": 0.95, "Bader_charge_e": 0.55, "Löwdin_charge_e": 0.39, "H–O": {"length_Å": 0.96, "ICOHP_eV": -9.37, "ICOBI": 0.83}}], "lowest_and_highest_added_atom_over_the_starting_top_Å": [-3.27, 1.23], "mean_distance_to_the_nearest_like_added_atom_Å": {"F": 3.94, "H": 3.48}, "the_surface's_atoms": [{"atoms": "9 O, bonded to 1 H of the added atoms", "rise_Å": 0.55, "Bader_charge_e": [-1.46, -1.35], "change_of_Löwdin_charge_e": -0.02, "back_bonds_an_atom": {"before": 3.0, "kept": 3.0}, "kept_back_bonds": {"to": "Y", "length_Å": [2.207, 2.49], "ICOHP_eV": [-4.42, -2.4], "ICOBI": [0.61, 0.297]}}, {"atoms": "11 Y, bonded to 1 F of the added atoms", "rise_Å": -0.01, "Bader_charge_e": [2.2, 2.25], "change_of_Löwdin_charge_e": 0.07, "back_bonds_an_atom": {"before": 5.6, "kept": 5.6, "new": {"O": 0.1}}, "kept_back_bonds": {"to": "O", "length_Å": [2.276, 2.341], "ICOHP_eV": [-3.69, -3.27], "ICOBI": [0.495, 0.434]}}, {"atoms": "7 Y, bonded to 2 F of the added atoms", "rise_Å": 0.04, "Bader_charge_e": [2.18, 2.26], "change_of_Löwdin_charge_e": 0.08, "back_bonds_an_atom": {"before": 5.0, "kept": 5.0}, "kept_back_bonds": {"to": "O", "length_Å": [2.236, 2.308], "ICOHP_eV": [-4.01, -3.42], "ICOBI": [0.556, 0.452]}}, {"atoms": "1 Y, bonded to 3 F of the added atoms", "rise_Å": 0.04, "Bader_charge_e": [2.19, 2.27], "change_of_Löwdin_charge_e": 0.08, "back_bonds_an_atom": {"before": 5.0, "kept": 4.0, "broken": 1.0}, "kept_back_bonds": {"to": "O", "length_Å": [2.244, 2.291], "ICOHP_eV": [-3.92, -3.57], "ICOBI": [0.536, 0.482]}}], "broken_back_bonds_in_the_cell": 1}, "levels_eV": {"about": "The edges are the highest filled and lowest empty levels on the mesh, from the vacuum over the top face. The whole slab's are often states of its untreated back, so the upper half's take only levels with a third or more of their weight above about the starting slab's middle, and can jump by 1 eV or more as a level crosses that share. They are a thin slab's, which may be surface states, and aren't the bulk's ionisation energy or electron affinity.", "edges": {"r²SCAN+rVV10": {"before": {"whole_slab": [-5.7, -2.19], "upper_half": [-5.7, -2.19]}, "after": {"whole_slab": [-4.36, -0.95], "upper_half": [-5.09, -0.95]}}, "HSE06": {"before": {"whole_slab": [-6.37, -1.99], "upper_half": [-6.37, -1.99]}, "after": {"whole_slab": [-5.0, -0.95], "upper_half": [-5.75, -0.95]}}}, "rise_of_the_vacuum_level_over_the_held_atoms'_potential": {"r²SCAN+rVV10": -1.37, "RPBE": -1.25, "rev-vdW-DF2": -1.35, "HSE06": -1.4}}, "other_structures": {"others_that_r²SCAN+rVV10_relaxed_to_within_0.01_to_0.2_eV_a_cell": 4, "some_with_other_sites_or_bonds (which needn't be the next lowest)": [{"r²SCAN+rVV10_energy_above_this_one_eV_a_cell": 2.56, "added_atoms": "9 H bonded to 1 O; 5 F bonded to 3 Y; 3 F bonded to 2 Y; 1 F bonded to 1 Y. Broken bonds of the surface's own: 0."}]}, "structure": {"about": "Relaxed in r²SCAN+rVV10, in Cartesian Å, and without its 34 deepest atoms.", "cell": [[14.966, 0.0, 0.0], [-7.483, 12.961, 0.0], [0.0, 0.0, 28.0]], "added": ["H 7.25 8.70 11.26", "H 7.52 1.96 11.25", "H 3.82 1.92 11.24", "H 9.49 5.54 11.24", "H 11.45 2.30 11.24", "H -5.72 12.24 11.10", "H 3.80 8.80 11.08", "H -2.02 11.88 11.08", "H -1.77 5.25 11.07", "F 1.90 11.90 10.26", "F -3.80 8.65 10.25", "F 1.86 5.34 10.25", "F 5.49 5.43 10.15", "F -0.02 8.64 10.07", "F 5.66 7.57 8.65", "F 11.21 4.26 8.61", "F 5.58 1.12 8.60", "F 14.95 0.00 6.76"], "others": ["O 7.48 8.66 10.33", "O 11.27 2.16 10.31", "O 3.71 2.06 10.30", "O 7.49 2.02 10.29", "O 9.46 5.48 10.28", "O -5.67 11.99 10.18", "O 3.79 8.71 10.12", "O -1.96 11.89 10.12", "O -1.84 5.32 10.11", "O 5.72 11.87 9.94", "O -0.08 2.05 9.93", "Y 3.87 12.92 9.32", "Y 1.76 3.11 9.30", "Y 9.30 9.74 9.27", "Y 9.31 3.14 9.11", "Y 7.57 6.47 9.10", "Y 5.55 3.33 9.10", "Y 3.65 6.43 9.04", "Y 0.09 12.91 9.03", "Y -3.73 6.54 9.03", "Y 14.84 0.05 9.00", "Y -1.85 9.79 8.94", "Y 1.92 9.66 8.93", "Y -0.07 6.46 8.93", "Y 5.61 9.92 8.91", "Y -1.71 3.15 8.90", "Y -3.84 12.91 8.84", "O 7.48 4.31 8.69", "O 0.11 10.81 8.50", "O 1.83 7.45 8.50", "O -1.95 7.65 8.50", "O 3.60 4.27 8.40", "O 9.45 0.98 8.39", "O 9.39 7.69 8.39", "O -3.93 10.69 8.32", "O 3.66 10.99 8.29", "O 0.20 4.28 8.28", "O 7.65 10.62 8.14", "O 1.99 1.22 8.14", "O 12.87 1.06 8.12", "O 7.42 6.42 6.96", "O 9.33 3.32 6.96", "O 5.69 3.21 6.96", "O 3.92 6.66 6.84", "O 7.24 0.06 6.83", "O 11.29 6.23 6.83", "O -1.74 9.85 6.70", "O 5.44 9.53 6.68", "O -0.19 6.56 6.68", "O 1.89 9.52 6.68", "O -1.95 3.49 6.66", "O -3.46 12.90 6.66", "Y -2.10 7.70 6.19", "Y 0.23 10.93 6.19", "Y 1.86 7.29 6.19", "Y 7.48 4.32 6.17", "Y 3.95 4.45 6.15", "Y 9.13 1.20 6.15", "Y 9.36 7.30 6.13", "Y 3.69 10.78 6.00", "Y 0.01 4.37 6.00", "Y -3.72 10.76 6.00", "Y 7.20 10.74 5.88", "Y 2.06 0.86 5.87", "Y 13.18 1.36 5.86", "Y 5.82 7.47 5.84", "Y 11.04 4.18 5.84", "Y 5.60 1.31 5.83", "O 0.33 2.21 5.43", "O -5.74 11.58 5.43", "O 5.40 12.14 5.43", "O -4.04 8.65 5.35", "O 2.03 12.12 5.35", "O 2.00 5.14 5.35", "O 3.60 2.44 5.21", "O 7.80 8.62 5.21", "O 11.05 1.90 5.21", "O 5.68 5.29 4.99", "O 7.55 2.27 4.98", "O 9.22 5.39 4.98", "O -0.06 10.62 4.08", "O 1.74 7.69 4.08", "O -1.70 7.60 4.08", "O -0.35 4.38 3.81", "O 3.86 10.46 3.81", "O -3.51 11.07 3.80"]}, "run_times": ["r²SCAN+rVV10 relaxation of the starting surface in our DFT code, with other functionals' single points (120 atoms): 1,367 s on 16 vCPUs (Intel Xeon).", "r²SCAN+rVV10 relaxations of a gas in our DFT code, with other functionals' single points, 3 runs (2 to 4 atoms): 286 to 1,851 s each on 8 vCPUs (AMD EPYC, Intel Xeon).", "relaxations with the treatment undone, on the learned potential PET-MAD-S (1.6): 185 s on 16 vCPUs (Intel Xeon).", "HSE06 single points in our DFT code, from r²SCAN+rVV10's states (120 atoms): 60 s on one H200.", "basin hopping on the learned potentials PET-MAD-XS and PET-MAD-S (1.6), 2 runs (138 atoms): 4,092 to 5,337 s each on 16 vCPUs (AMD EPYC).", "random changes to structures, with no calculation: 8 s on 4 vCPUs (AMD EPYC).", "relaxations with a learned potential, and not DFT, 5 runs (138 atoms): 1 to 17 s each on one shared H100.", "r²SCAN+rVV10 relaxations of a coverage's candidates in our DFT code, with other functionals' single points (138 atoms): 5,645 s on 16 vCPUs (Intel Xeon 6975P-C).", "r²SCAN+rVV10 relaxations of the surfaces that products leave behind, in our DFT code, with other functionals' single points (134 atoms): 3,802 s on 16 vCPUs (Intel Xeon).", "HSE06 single points in our DFT code, from r²SCAN+rVV10's states (135 atoms): 8,781 s on 32 vCPUs (AMD EPYC 9755)."]}